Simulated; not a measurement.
{"formula": "RbTlHgCl4", "space_group": "P2_1/m", "property": "spin–orbit splittings at the band edges", "method": {"name": "r²SCAN with spin–orbit coupling", "program": "dft", "known_error": "In our tests on 11 semiconductors with no atom heavier than tellurium, r²SCAN's split-off energies were typically 5% under the measured ones (in Carrier and Wei, arXiv:cond-mat/0403409), while its gaps are usually too narrow, and its spin splittings have had only one test against measurement (Sakano et al., arXiv:1205.3005)."}, "notes": ["The bands, and so the gap, were made self-consistent with spin–orbit coupling, with no atom moved.", "The crystal has an inversion, which with time reversal keeps every level twofold, so no band's spins are split.", "Coordinates of k are in the reciprocal axes of the conventional cell.", "The remaining notes are on the crystal's structure and ground state.", "Without spin–orbit coupling, the gap in r²SCAN+rVV10 of a halide of Tl or Pb is typically about 10% too narrow."], "caution": "The crystal's structure or ground state is in some doubt; see the notes after the results.", "structure": {"cell": {"a": 7.234, "b": 7.03, "c": 8.823, "beta": 107.21}, "sites": [["Rb", "2e", 0.267, 0.25, 0.4557], ["Tl", "2e", 0.2872, 0.25, 0.9412], ["Hg", "2e", 0.7852, 0.25, 0.8295], ["Cl", "2e", 0.8845, 0.25, 0.5888], ["Cl", "2e", 0.9247, 0.25, 0.1157], ["Cl", "4f", 0.487, 0.0072, 0.2346]], "relaxed_in": "r²SCAN+rVV10", "starting_structure": "a calculated one from the Alexandria database"}, "values": {"r²SCAN_gap_without_the_coupling_eV": 3.23, "r²SCAN_gap_with_the_coupling_eV": 3.22, "valence_top_at": "near k = (0.03, 0.45, 0.47)", "conduction_bottom_at": "near k = (0.21, 0, 0)", "valence_spin_splitting_meV": 0, "valence_spin_splitting_coefficient_α_eV_Å": 0, "conduction_spin_splitting_meV": 0, "conduction_spin_splitting_coefficient_α_eV_Å": 0}, "ground_state": {"method": "r²SCAN+rVV10", "program": "dft", "energy_above_hull_meV_per_atom": 47, "magnetic_order": "none"}, "notes_on_the_results": {"notes": ["Without the coupling, neither edge is a threefold level that lies clear of the other bands, so no split-off energy is given.", "The remaining notes are on the crystal's structure and ground state.", "The crystal's relaxation moved far from the starting structure."]}, "run_times": {"this_property": ["r²SCAN single point (14 atoms, 24 k-points): 14 s on 4 vCPUs (Intel Xeon).", "r²SCAN single point (14 atoms, 96 k-points): 15 s on 16 vCPUs (Intel Xeon).", "r²SCAN single point with band energies, 3 runs (14 atoms, 24 k-points): from 8 s (bands at 40 k-points) to 11 s (bands at 75 k-points) on 16 vCPUs (Intel Xeon), summing to 29 s.", "r²SCAN+SOC single point with band energies (14 atoms, 24 k-points, with a search for the band edges over many further k-points): 18 s on 16 vCPUs (Intel Xeon).", "Together these used 17 vCPU-minutes."]}}